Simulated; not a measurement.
{"formula": "YAlO3", "space_group": "Pnma", "property": "point defect", "of": {"defect": "Mn on Y's site"}, "method": {"name": "r²SCAN supercell at one k-point, searched from several starting structures in PBEsol, relaxed in VASP, given its energies by single points in our DFT code, corrected for its size, and set against HSE06's band edges, with VASP's changes of energy in a larger supercell of 200 atoms", "program": "VASP 6.6.1 for the supercells' structures, with our DFT code for their energies, our DFT code for the band edges and the permittivity, and pydefect 0.10.1 for the correction", "known_error": "Twenty-nine levels of Ti to Cu, nearly all in tetrahedral semiconductors, were 0.2 eV from measured ones on average, but both in gaps of over 3.5 eV were 0.8 too high; formation energies were 0.5 eV off for Schottky and Frenkel pairs, nearly all in halides, and a like calculation of neutral oxygen vacancies was 0.8 eV off; those tests had no larger supercell. All those tests but the oxygen vacancies' had VASP's energies for the supercells, and not our DFT code's. The cells weren't relaxed again in our DFT code, which would usually change the energies only slightly. A capture's relaxation and emission peak are more sensitive to that."}, "notes": ["Charges from +4 to −4 were calculated, in a supercell of 80 atoms whose images lie 10.4 Å apart. There, at one mean-value k-point, away from Γ, VASP relaxed 78 defect structures with PBEsol, and then, with r²SCAN, the best at each charge that the defect held. A relaxation stops, often at its first step in the second functional, once it is predicted to gain under 4 meV more in the first or 8 meV in the second, and that gain is counted. One that runs out of steps may have up to 50 meV left. The size correction (after Kumagai and Oba) uses a static permittivity of 16.2 to 17.6 by axis.", "The remaining notes are on the crystal's structure and ground state.", "The gap in r²SCAN is typically 20 to 30% too narrow, by our tests."], "caution": "Some of these results are doubtful; see the notes after them.", "structure": {"cell": {"a": 5.326, "b": 7.378, "c": 5.18}, "sites": [["Y", "4c", 0.0528, 0.25, 0.4879], ["Al", "4a", 0, 0, 0], ["O", "4c", 0.4783, 0.25, 0.584], ["O", "8d", 0.2066, 0.5443, 0.7063]], "relaxed_in": "r²SCAN", "starting_structure": "a calculated one from the Materials Project"}, "values": {"host_band_gap_eV": 7.36, "stable_charges": [3, 1, 0, -1, -2], "transition_levels": [{"charges": "+3/+1", "above_valence_band_eV": 0.52, "below_conduction_band_eV": 6.84}, {"charges": "+1/0", "above_valence_band_eV": 1.67, "below_conduction_band_eV": 5.69}, {"charges": "0/-1", "above_valence_band_eV": 2.4, "below_conduction_band_eV": 4.96}, {"charges": "-1/-2", "above_valence_band_eV": 7.12, "below_conduction_band_eV": 0.24}], "formation_energy_with_fermi_level_at_valence_band_top_eV": {"+4": 0.12, "+3": -0.81, "+2": 0.34, "+1": 0.23, "0": 1.89, "-1": 4.29, "-2": 11.41, "-3": 19.21, "-4": 26.56}, "formation_energy_with_fermi_level_in_mid_gap_eV": 0.61, "growth_for_these_energies": {"favours_the_defect": "most", "chemical_potentials_from_elements_at_0_K_eV": {"Mn": -1.85, "Y": -6.08}, "in_equilibrium_with": ["solid Y₃Al₅O₁₂ from the Materials Project", "solid YMnO₃ from the Materials Project"]}, "unpaired_electrons": {"+3": 1, "+1": 3, "0": 4, "-1": 5, "-2": 4}, "capture_of_a_carrier": {"charge_before": 0, "captures": "electron", "zero_phonon_line_eV": 4.96, "relaxation_energy_eV": 1.85, "mean_phonon_energy_meV": 59, "huang_rhys_factor": 31.1, "classical_barrier_to_nonradiative_capture_eV": 1.31, "emission_peak_if_radiative_eV": 3.11, "emission_width_at_300_K_eV": 0.86}}, "ground_state": {"method": "r²SCAN", "program": "our DFT code", "energy_above_hull_meV_per_atom": 0, "magnetic_order": "none"}, "notes_on_the_results": {"notes": ["Aligned by the mean electrostatic potential, HSE06's valence-band top lies 0.82 eV below r²SCAN's, and its conduction-band bottom 0.28 eV above r²SCAN's, whose gap is 6.27 eV with the supercell's settings. Unless it is said below, a deep level stays put while those edges move, so its depth changes by that edge's shift.", "The formation energies and levels are from single points in our DFT code with r²SCAN, at the same k-point, on the structures that VASP relaxed: the perfect cell's and the defect's at charges of +4, +3, +2, +1, 0, −1, −2, −3 and −4. The elements' energies are our DFT code's too, as the chemical potentials are. The structures, the spins, the orbitals that decide which states count, the changes in the larger supercell and the relaxation that follows a capture are VASP's. So are r²SCAN's own gap and band edges above, and the energy by which the perfect crystal traps a carrier, which therefore compares only roughly with the energies here.", "With r²SCAN, VASP also relaxed the states that are stable or nearly so in a larger supercell, of 200 atoms whose images lie 13.8 Å apart, and corrected them likewise. That changed their energies by −0.22 eV at +3, −0.13 eV at +2, −0.06 eV at +1, 0.00 eV at 0, 0.00 eV at −1 and +0.01 eV at −2. The results include those changes, while the structures, the relaxation that follows a capture and any other state's energy are the first cell's. Counting from the valence-band top, the first cell alone gave (+3/+1) at 0.44 eV; (+1/0) at 1.61 eV; (0/−1) at 2.40 eV; (−1/−2) at 7.11 eV.", "The level (+3/+1) takes more than one electron at once (negative U), and there the charge +2 lies 0.63 eV higher.", "At a charge of +3, with one unpaired electron and 62% of the atoms' spin on one Mn, it has 6 O at 1.71 to 2.05 Å, where Y had 8 O at 2.25 to 2.58 Å (of which 3 O are now 2.81 to 3.24 Å away), and lies 0.9 Å off the site, and one O atom has moved 1.5 Å towards the defect's site. At a charge of +1, with three unpaired electrons and 93% of the atoms' spin on one Mn, it has 5 O at 1.88 to 2.01 Å, where Y had 8 O at 2.25 to 2.58 Å (of which 3 O are now 2.73 to 3.10 Å away), and lies 0.6 Å off the site. At a charge of 0, with four unpaired electrons and 94% of the atoms' spin on one Mn, it has 5 O at 1.98 to 2.26 Å, where Y had 8 O at 2.25 to 2.58 Å (of which 3 O are now 2.73 to 3.01 Å away), and lies 0.5 Å off the site. At a charge of −1, with five unpaired electrons and 96% of the atoms' spin on one Mn, it has 8 O at 2.14 to 2.68 Å, where Y had 8 O at 2.25 to 2.58 Å. At a charge of −2, with four unpaired electrons and 92% of the atoms' spin on one Mn, it has 5 O at 2.14 to 2.45 Å, where Y had 8 O at 2.25 to 2.58 Å (of which 3 O are now 2.68 to 3.10 Å away), and lies 0.5 Å off the site.", "At a charge of 0 the defect can capture an electron from the conduction-band bottom, which frees 4.96 eV. The atoms then move, by 4.3 amu^½ Å in mass-weighted distance, and give 1.85 eV to phonons, so the emission peaks at 3.11 eV. Of that relaxation, 0.42 eV is the correction for the cell's size, mostly for the ions' polarisation beyond it. The motion and its forces are only those within the cell. By the forces that set off that motion, the phonons' mean energy is 59 meV, and so the Huang–Rhys factor is 31. That makes the band 0.78 eV wide at half its height in the cold, and 0.86 eV at 300 K. The two states' parabolas cross 1.3 eV up, which is the classical barrier to capture without light. Any error in HSE06's gap passes into these energies. Stiff modes rule the phonons' mean energy, so the Huang–Rhys factor is a lower bound. This isn't the light of a transition within Mn's own d or f shells, which wasn't calculated. The electron is taken from its band's edge, though by this method it first traps itself in this crystal, by 0.43 eV, which would lower the zero-phonon line by as much. In our tests in GaN, this method's emission peaks were 0.15 to 0.9 eV too low.", "At a charge of +2 and −4 at least one starting structure didn't settle, or rearranged the whole cell, and is left out. Where Mn has a partly filled d or f shell, its levels are less sure, since r²SCAN misplaces such a shell. That near the conduction-band bottom, and at so high a charge, (−1/−2) may not lie in the gap at all, given the error of the correction for the cell's size.", "O₂ is taken as no richer than at 1000 K and 1 bar, and all else is at 0 K. With the Fermi level less than 0.27 eV above the valence-band top, or less than 3.07 eV below the conduction-band bottom, its energy is below zero, so it would form until it had pushed the Fermi level back.", "At a charge of +4, −3 and −4, where it isn't stable, the last carriers may be the band's own, which only so small a cell holds near the defect. The size correction reaches 1.7 eV in the first supercell, so the energy at a charge of +4 and −4 is less sure. The level (+3/+1) lies inside r²SCAN's own valence band, and would leave the gap if it moved with that edge to HSE06's. The level (−1/−2) lies inside r²SCAN's own conduction band, and would leave the gap if it moved with that edge to HSE06's. By this method, the last hole at a charge of +3 is bound hardly more deeply, if at all, than one that traps itself in the perfect crystal, which gains 0.49 eV with its self-interaction avoided. So it may belong or pass to the host, and that charge may not be stable. By this method, the last electron at a charge of −2 is bound hardly more deeply, if at all, than one that traps itself in the perfect crystal, which gains 0.43 eV with its self-interaction avoided. So it may belong or pass to the host, and that charge may not be stable. Only the nearest neighbours are listed, so longer bonds may be left out. HSE06 often makes so wide a gap too narrow, by a few tenths of an eV or, in the widest, by over 2 eV, so levels may lie further from one edge or both than is given, and one just inside the true gap may be missed. The edges' error also passes into the formation energies of charged states, and of those with a shallow or localised carrier."]}, "run_times": {"this_property": ["Our DFT code, r²SCAN single point, 11 runs: from 7 s (20 atoms, 54 k-points) to 1.9 min (80 atoms, 1 k-point, spin-polarised, charged cell) on 4 vCPUs (Intel Xeon), summing to 12 min.", "Our DFT code, HSE06 single point with band energies (20 atoms, 24 k-points, bands at 6 k-points): 25 s on 16 vCPUs (Intel Xeon 6975P-C).", "Our DFT code, r²SCAN single point with band energies (20 atoms, 96 k-points, bands at 4 k-points): 18 s on 4 vCPUs (Intel Xeon Platinum 8488C).", "Our DFT code, r²SCAN DFPT Γ-point phonons, permittivity and Born charges with their ground state (20 atoms, 54 k-points, further k-points of its own for the field's response): 4 s on one H100 GPU.", "pydefect, finite-size charge corrections, 82 runs: 1 to 4 s each on 4 vCPUs, summing to 3.1 min.", "Its runs, timed or not, include those on the perfect crystal, and any on an element, but not those behind its hull of competing phases."]}}